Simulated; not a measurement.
{"formula": "NiO2", "space_group": "R-3m", "property": "surface energy and band edges", "of": {"face": "(0 0 0 1)", "termination": "O, with Ni at 0.95 Å beneath it as cut"}, "method": {"name": "r²SCAN+U+rVV10 (U = 2.4 eV on Ni) on a slab, with HSE06 for the band edges that are marked so", "program": "dft", "known_error": "In our tests on ten faces, ionisation energies were on average 0.4 eV off in HSE06 and 0.8 in r²SCAN, and up to 1.1 and 1.7 too low (MgO), and seven faces' affinities 0.3 and 0.4 eV off on average, and up to 0.9 and 1.2; the surface energy is untested. No slab in those tests had a U."}, "notes": ["Layers, chains or molecules can stay where the learned potential left them, with forces under the limit, so the outer atoms' moves are unsure.", "The cut breaks no bond between nearest neighbours.", "With a U, the d or f electrons at a face may have several states, and no other was sought.", "The slab is bare and stoichiometric. A learned potential (PET-OMat) chose its cut and starting positions, from which r²SCAN+U+rVV10 relaxed it, with its middle held. A reconstruction may have been missed.", "The remaining notes are on the crystal's structure and ground state.", "In a compound of low-spin Fe, Co or Ni without moments, the gap in r²SCAN+U+rVV10 can be too wide as well as too narrow."], "caution": "Some of these results are doubtful; see the notes after them.", "structure": {"cell": {"a": 2.769, "c": 13.164}, "sites": [["Ni", "3a", 0, 0, 0], ["O", "6c", 0, 0, 0.2616]], "relaxed_in": "r²SCAN+U+rVV10 (U = 2.4 eV on Ni)", "starting_structure": "a calculated one from the Alexandria database", "slab": {"atoms": 18, "thickness_A": 26.3, "surface_cell": {"a": 2.77, "b": 2.77, "gamma": 120.0}}}, "values": {"surface_energy_J_per_m2": 0.2, "cleavage_energy_meV_per_A2": 25.0, "ionisation_energy_eV": 8.78, "electron_affinity_eV": 7.22, "ionisation_energy_hse06_eV": 9.46, "electron_affinity_hse06_eV": 6.9, "gap_at_face_eV": 1.56, "tensile_surface_stress_averaged_over_directions_N_per_m": 0.2, "outer_atoms_move_out_from_slab_middle_A": {"O": 0.0}}, "ground_state": {"method": "r²SCAN+U+rVV10", "program": "dft", "energy_above_hull_meV_per_atom": 156, "magnetic_order": "none"}, "notes_on_the_results": {"notes": ["The band edges in HSE06 rest on its gap for the crystal, of 2.57 eV. If this gap lies between the filled and the empty d levels of Ni, HSE06 may overstate it, since in pyrite it sets such levels over 1 eV farther apart than GW does (Zhang and Jiang, 2021, Front. Chem. 9, 747972)."]}, "run_times": {"this_property": ["The learned potential PET-OMat, first guess at the structure, which DFT may not use (3 atoms): 9 s on 4 vCPUs (AMD EPYC).", "The learned potential PET-OMat, screening and relaxations of candidate slabs (at most 128 atoms, 12 faces): 75 s on 16 vCPUs (AMD EPYC).", "r²SCAN+U+rVV10 relaxation in a fixed cell, 2 runs (36 k-points, cell with vacuum, 2 steps): 10 s (12 atoms) and 20 s (18 atoms) on 4 vCPUs (Intel Xeon).", "r²SCAN+U+rVV10 single point, 4 runs: from 6 s (12 atoms, 25 k-points, cell with vacuum) to 18 s (18 atoms, 64 k-points, cell with vacuum) on 4 vCPUs (Intel Xeon), summing to 43 s.", "r²SCAN+U+rVV10 single point with band energies (18 atoms, 64 k-points, bands at 26 k-points, cell with vacuum): 14 s on 16 vCPUs (Intel Xeon).", "r²SCAN+U+rVV10 single point with band energies, 2 runs (3 atoms, bands at 1 k-point): 4 s (256 k-points) and 5 s (320 k-points) on 4 vCPUs (Intel Xeon).", "HSE06 single point with band energies (3 atoms, 320 k-points, bands at 4 k-points): 9 s on 16 vCPUs (AMD EPYC).", "HSE06 single point (12 atoms, 25 k-points, cell with vacuum): 11 s on 16 vCPUs (Intel Xeon).", "Together these used 35 vCPU-minutes."]}}